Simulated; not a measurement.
{"material": "NiAl(110) on YSi(010) (CrB structure)", "family": "metal films on silicides and a germanide", "design": {"metal": "NiAl(110)", "substrate": "YSi(010)"}, "interface": "NiAl(110) on YSi(010) (CrB structure)", "metal_structure": "caesium chloride", "model": "A clean film on a clean face, at 0 K. It is strained to a common cell with at least six of its atoms to a layer, and never to a smaller one or a multiple of that, even where the two lattices match, so it usually meets the face at many different sites. The work of adhesion is the work to part them, or twice the metal's surface energy if that is less. The contact angle follows from it by the Young–Dupré equation.", "method": "r²SCAN+rVV10 with PAW at 450 eV, in the DFT code. The learned potential PET-MAD searched for the face's reconstruction and the film's placing, and DFT relaxed the lowest that it found, with the ceramic's lower half held and the film's outer layers rigid. There is no dipole correction. Each material's crystal and surface energy, and an insulator's band edges, were calculated once beforehand, and aren't among this design's timed runs.", "check_against_measurements": {"summary": "No measurement of wetting was found for these crystals, so the values are unchecked. On insulating oxides and halides, the same method's changes were 0.73 J/m² off, against 0.84 for predicting none.", "properties": {}}, "warnings": ["The film is perfectly ordered, and none of its elements is let gather at a face. Its contact angle is only formal."], "caution": "Some of these results are doubtful; see the notes after them.", "work_of_adhesion_J_per_m2": 2.23, "work_to_part_J_per_m2": 2.23, "work_to_part_before_sides_relax_J_per_m2": 3.01, "work_to_part_by_PET_MAD_J_per_m2": 1.92, "given_back_as_sides_relax_J_per_m2": {"film": 0.67, "ceramic": 0.11}, "contact_angle_degrees": 83, "metal_surface_energy_J_per_m2": 2.0, "ceramic_surface_energy_mean_of_both_faces_J_per_m2": 1.23, "first_layer_above_highest_ceramic_atom_angstrom": 2.37, "first_layer_to_nearest_ceramic_atom": {"Al–Y": {"least_angstrom": 3.05, "mean_angstrom": 3.1, "film_atoms": 7, "film_atoms_near_the_least": 7, "near_means_within_angstrom": 0.35}, "Al–Si": {"least_angstrom": 3.7, "mean_angstrom": 3.8, "film_atoms": 7, "film_atoms_near_the_least": 7, "near_means_within_angstrom": 0.35}, "Ni–Y": {"least_angstrom": 2.66, "mean_angstrom": 2.93, "film_atoms": 7, "film_atoms_near_the_least": 3, "near_means_within_angstrom": 0.35}, "Ni–Si": {"least_angstrom": 2.34, "mean_angstrom": 3.53, "film_atoms": 7, "film_atoms_near_the_least": 2, "near_means_within_angstrom": 0.35}}, "in_the_top_angstrom_of_a_cell_of_the_bare_face": "1 Y and 1 Si", "area_angstrom2": 81.9, "film_principal_strains": [0.026, -0.0119], "angle_as_laid_between_film_shortest_in_plane_bond_and_face_shortest_repeat_degrees": 13.9, "k_mesh": [3, 3, 1], "crystals": ["YSi is indexed in Cmcm, with a = 4.275 Å, b = 10.536 Å, c = 3.833 Å, as DFT relaxed it. It started from the Materials Project's entry mp-9972, which PET-MAD relaxed first.", "NiAl is indexed in Pm-3m, with a = 2.857 Å, as DFT relaxed it. It started from the Crystallography Open Database's entry 9008802, which PET-MAD relaxed first."], "structure_relaxed_by_PET_MAD": {"cell_angstrom": [[-4.275, -7.666, 0.0], [8.55, -3.833, 0.0], [0.0, 0.0, 27.88]], "elements": ["Y", "Y", "Y", "Y", "Y", "Si", "Si", "Si", "Si", "Si", "Si", "Si", "Si", "Si", "Si", "Y", "Y", "Y", "Y", "Y", "Y", "Y", "Y", "Y", "Y", "Si", "Si", "Si", "Si", "Si", "Si", "Si", "Si", "Si", "Si", "Y", "Y", "Y", "Y", "Y", "Al", "Al", "Al", "Al", "Al", "Al", "Al", "Ni", "Ni", "Ni", "Ni", "Ni", "Ni", "Ni", "Al", "Al", "Al", "Al", "Al", "Al", "Al", "Ni", "Ni", "Ni", "Ni", "Ni", "Ni", "Ni", "Al", "Al", "Al", "Al", "Al", "Al", "Al", "Ni", "Ni", "Ni", "Ni", "Ni", "Ni", "Ni", "Al", "Al", "Al", "Al", "Al", "Al", "Al", "Ni", "Ni", "Ni", "Ni", "Ni", "Ni", "Ni"], "positions_angstrom": [[4.275, -4.792, 5.5], [-0.0, -4.792, 5.5], [-0.0, -8.625, 5.5], [-0.0, -0.958, 5.5], [4.275, -8.625, 5.5], [2.137, -6.708, 6.094], [-2.138, -6.708, 6.094], [2.137, -2.875, 6.094], [6.412, -6.708, 6.094], [6.412, -2.875, 6.094], [2.137, -4.791, 7.699], [-2.138, -4.791, 7.699], [-2.138, -8.624, 7.699], [6.412, -4.791, 7.699], [2.137, -8.624, 7.699], [4.275, -6.708, 8.384], [-0.0, -6.708, 8.384], [4.275, -2.875, 8.384], [-0.0, -2.875, 8.384], [4.275, -10.541, 8.384], [2.14, -4.792, 10.74], [-2.143, -4.777, 10.711], [2.133, -0.976, 10.697], [6.417, -4.805, 10.708], [2.143, -8.604, 10.699], [4.276, -6.677, 11.418], [-0.014, -6.688, 11.392], [4.287, -2.891, 11.392], [-0.001, -2.904, 11.415], [4.274, -10.54, 11.359], [4.286, -4.779, 13.019], [-0.011, -4.802, 13.016], [-0.001, -8.62, 12.865], [-0.004, -0.985, 12.9], [4.28, -8.593, 12.912], [2.076, -6.722, 13.808], [-2.201, -6.73, 13.672], [2.204, -2.86, 13.801], [6.416, -6.704, 13.835], [6.473, -2.851, 13.66], [-0.239, -14.601, 16.272], [2.68, -11.926, 16.315], [5.927, -9.126, 16.321], [4.566, -14.119, 16.275], [7.726, -11.306, 16.281], [6.431, -16.276, 16.317], [0.885, -9.744, 16.284], [1.61, -7.278, 16.446], [0.265, -12.221, 15.346], [3.368, -9.463, 16.246], [2.165, -14.36, 16.498], [5.242, -11.593, 16.262], [4.035, -16.477, 15.342], [6.998, -13.778, 16.437], [2.506, -8.37, 18.34], [1.202, -13.225, 18.338], [4.304, -10.524, 18.277], [3.134, -15.492, 18.337], [6.108, -12.685, 18.34], [4.885, -17.614, 18.298], [-0.55, -11.105, 18.292], [-1.234, -13.561, 18.384], [1.875, -10.783, 18.423], [0.672, -15.717, 18.323], [3.663, -13.0, 18.321], [6.735, -10.268, 18.421], [5.57, -15.159, 18.388], [8.582, -12.444, 18.319], [-0.272, -14.631, 20.359], [2.782, -11.893, 20.359], [5.835, -9.155, 20.359], [4.614, -14.083, 20.359], [7.668, -11.345, 20.359], [6.446, -16.274, 20.359], [0.95, -9.703, 20.359], [1.56, -7.238, 20.359], [0.339, -12.167, 20.359], [3.392, -9.429, 20.359], [2.171, -14.357, 20.359], [5.225, -11.619, 20.359], [4.003, -16.548, 20.359], [7.057, -13.81, 20.359], [2.476, -8.334, 22.38], [1.255, -13.262, 22.38], [4.309, -10.524, 22.38], [3.087, -15.452, 22.38], [6.141, -12.714, 22.38], [4.919, -17.643, 22.38], [-0.577, -11.072, 22.38], [-1.188, -13.536, 22.38], [1.866, -10.798, 22.38], [0.644, -15.726, 22.38], [3.698, -12.988, 22.38], [6.752, -10.25, 22.38], [5.53, -15.178, 22.38], [8.584, -12.441, 22.38]]}, "structure_relaxed_by_DFT": {"cell_angstrom": [[-4.275, -7.666, 0.0], [8.55, -3.833, 0.0], [0.0, 0.0, 27.88]], "elements": ["Y", "Y", "Y", "Y", "Y", "Si", "Si", "Si", "Si", "Si", "Si", "Si", "Si", "Si", "Si", "Y", "Y", "Y", "Y", "Y", "Y", "Y", "Y", "Y", "Y", "Si", "Si", "Si", "Si", "Si", "Si", "Si", "Si", "Si", "Si", "Y", "Y", "Y", "Y", "Y", "Al", "Al", "Al", "Al", "Al", "Al", "Al", "Ni", "Ni", "Ni", "Ni", "Ni", "Ni", "Ni", "Al", "Al", "Al", "Al", "Al", "Al", "Al", "Ni", "Ni", "Ni", "Ni", "Ni", "Ni", "Ni", "Al", "Al", "Al", "Al", "Al", "Al", "Al", "Ni", "Ni", "Ni", "Ni", "Ni", "Ni", "Ni", "Al", "Al", "Al", "Al", "Al", "Al", "Al", "Ni", "Ni", "Ni", "Ni", "Ni", "Ni", "Ni"], "positions_angstrom": [[4.275, -4.792, 5.5], [-0.0, -4.792, 5.5], [-0.0, -8.625, 5.5], [-0.0, -0.958, 5.5], [4.275, -8.625, 5.5], [2.137, -6.708, 6.094], [-2.138, -6.708, 6.094], [2.137, -2.875, 6.094], [6.412, -6.708, 6.094], [6.412, -2.875, 6.094], [2.137, -4.791, 7.699], [-2.138, -4.791, 7.699], [-2.138, -8.624, 7.699], [6.412, -4.791, 7.699], [2.137, -8.624, 7.699], [4.275, -6.708, 8.384], [0.0, -6.708, 8.384], [4.275, -2.875, 8.384], [0.0, -2.875, 8.384], [4.275, -10.541, 8.384], [2.143, -4.79, 10.75], [-2.142, -4.778, 10.707], [2.141, -0.975, 10.688], [6.425, -4.799, 10.706], [2.143, -8.602, 10.689], [4.282, -6.674, 11.42], [-0.011, -6.693, 11.391], [4.295, -2.883, 11.391], [0.004, -2.904, 11.417], [4.28, -10.538, 11.338], [4.296, -4.767, 13.011], [-0.007, -4.81, 13.007], [0.006, -8.62, 12.872], [-0.002, -0.981, 12.882], [4.291, -8.596, 12.885], [2.087, -6.722, 13.789], [-2.206, -6.743, 13.661], [2.202, -2.856, 13.784], [6.423, -6.703, 13.817], [6.491, -2.834, 13.654], [-0.244, -14.59, 16.274], [2.674, -11.926, 16.312], [5.93, -9.13, 16.314], [4.569, -14.132, 16.276], [7.721, -11.294, 16.288], [6.432, -16.278, 16.305], [0.884, -9.76, 16.293], [1.611, -7.292, 16.441], [0.259, -12.227, 15.331], [3.372, -9.441, 16.28], [2.163, -14.36, 16.481], [5.233, -11.616, 16.289], [4.054, -16.49, 15.325], [6.991, -13.764, 16.435], [2.5, -8.37, 18.323], [1.194, -13.221, 18.3], [4.302, -10.527, 18.258], [3.135, -15.5, 18.299], [6.107, -12.688, 18.324], [4.878, -17.61, 18.26], [-0.55, -11.112, 18.255], [-1.246, -13.572, 18.378], [1.881, -10.781, 18.412], [0.668, -15.714, 18.313], [3.661, -13.007, 18.314], [6.723, -10.274, 18.411], [5.575, -15.149, 18.381], [8.577, -12.444, 18.322], [-0.277, -14.633, 20.332], [2.777, -11.895, 20.332], [5.83, -9.158, 20.332], [4.609, -14.086, 20.332], [7.663, -11.348, 20.332], [6.441, -16.276, 20.332], [0.945, -9.705, 20.332], [1.556, -7.241, 20.332], [0.334, -12.169, 20.332], [3.388, -9.431, 20.332], [2.166, -14.36, 20.332], [5.22, -11.622, 20.332], [3.998, -16.55, 20.332], [7.052, -13.812, 20.332], [2.472, -8.336, 22.352], [1.25, -13.264, 22.352], [4.304, -10.526, 22.352], [3.082, -15.455, 22.352], [6.136, -12.717, 22.352], [4.914, -17.645, 22.352], [-0.582, -11.074, 22.352], [-1.193, -13.538, 22.352], [1.861, -10.8, 22.352], [0.639, -15.728, 22.352], [3.693, -12.991, 22.352], [6.747, -10.253, 22.352], [5.525, -15.181, 22.352], [8.579, -12.443, 22.352]]}, "notes_on_the_results": {"warnings": ["The first layer has been pulled out of shape. For 2 of its 7 Ni, the nearest atom of the film's other layers is 3.23 to 3.25 Å away, against 2.47 Å as it was laid. Parting the film just behind that layer wasn't calculated.", "The ceramic's top, from which the height is taken, is at its highest Y, and 0.25 Å above the bare face's. Of the atoms in its outer 1 Å, 3 of 5 Y have risen by 0.22 to 0.25 Å and 3 of 5 Si have sunk by 0.10 to 0.11 Å. The rest have kept their heights within 0.1 Å."]}, "run_times": ["search of a film's placings with PET-MAD (96 atoms): 66 s on 16 vCPUs (AMD EPYC).", "r²SCAN+rVV10 relaxation of a slab, 5 runs (40 to 96 atoms): 39 to 770 s each on 16 vCPUs (AMD EPYC, Intel Xeon)."]}